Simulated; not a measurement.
{"formula": "LaTaPt2Sn2", "space_group": "Pmn2_1", "property": "refractive index and optical absorption", "method": {"name": "r²SCAN by independent particles, moved to HSE06's gap, without excitons, local fields, phonons or spin–orbit coupling", "program": "dft", "known_error": "In our tests on 54 crystals with direct gaps over 1.2 eV, it missed the refractive index measured below the gap by 3% on average, while Abbe numbers were about a quarter too high, and absorption near the edge was often only half the measured."}, "notes": ["If p, d or f levels of Pt form a band edge, spin–orbit coupling mixes them, which can brighten a weak or forbidden transition, though not one that parity forbids, and can shrink the spread between polarisations. r²SCAN misplaces the f levels of La, so the transitions from or to them are unreliable.", "The onsets share the error of HSE06's gap. In our tests on nine compounds of Pd, Pt or Ir without moments, none an oxide, fluoride or chloride, HSE06 missed the measured gap by 0.3 eV on average, either way.", "The remaining notes are on the crystal's structure and ground state.", "In an intermetallic compound, boride, carbide or silicide of a transition metal, the gap in r²SCAN can be too wide as well as too narrow."], "structure": {"cell": {"a": 4.542, "b": 9.38, "c": 6.595}, "sites": [["La", "2a", 0, 0.1172, 0], ["Ta", "2a", 0, 0.6151, 0.002], ["Pt", "2a", 0, 0.3974, 0.7363], ["Pt", "2a", 0, 0.8329, 0.7783], ["Sn", "2a", 0, 0.1483, 0.5076], ["Sn", "2a", 0, 0.6197, 0.4832]], "relaxed_in": "r²SCAN", "starting_structure": "a calculated one from the Open Quantum Materials Database"}, "values": {"refractive_index_at_long_wavelengths": 4.34, "electronic_permittivity": 18.8, "refractive_index_at_589_nm": 5.5, "refractive_index_at_589_nm_by_polarisation": {"along a": 5.42, "along b": 5.81, "along c": 5.27}, "birefringence_at_long_wavelengths": 0.145, "birefringence_at_589_nm": 0.542, "abbe_number": null, "onset_of_direct_absorption_at_1_per_μm_eV": 1.17, "onset_above_band_gap_eV": 0.22, "onset_of_direct_absorption_at_10_per_μm_eV": 1.57, "direct_absorption_at_589_nm_per_μm": 51, "efficiency_of_an_ideal_solar_cell_0.5_μm_thick_by_direct_absorption_percent": 25.4}, "ground_state": {"method": "r²SCAN", "program": "dft", "energy_above_hull_meV_per_atom": 44, "magnetic_order": "none"}, "notes_on_the_results": {"notes": ["Every transition is moved up by 0.22 eV, which makes the least direct gap 1.06 eV, as in HSE06. The band gap in HSE06 is 0.95 eV, and without phonons nothing is absorbed between the two.", "The transition across r²SCAN's least direct gap, at Γ, is weak: its Kane energy 2|p|²/m is 0.14 eV, as a mean over polarisations (0.43 along a, 0.00 along b and 0.00 along c). The first transition at that point whose mean Kane energy is 1 eV or more lies 0.73 eV higher.", "Some polarisation reaches 1 per μm at 1.13 eV, and at 1.30 eV all of them do, a spread of 0.18 eV. By axis, it is first reached at 1.13 eV along a, 1.30 eV along b and 1.16 eV along c.", "Up to 8 eV, the mean ε₂, smoothed by 0.1 eV, has peaks of 28 at 2.2 eV and 13 at 5.5 eV.", "Light of 589 nm lies above the direct gap, so the index there is the real part of a complex one, which we haven't tested and which can change fast with the wavelength. The mean index doesn't rise from 656 nm to 486, where it is 5.60 and 3.92, so it has no Abbe number.", "Sunlight (AM1.5G) offers 50.8 mA/cm² above the band gap of 0.95 eV, of which a film 500 nm thick on a mirror, with no reflection at its front, absorbs 41.8 by direct transitions. With only the radiative loss of a perfect absorber with that gap, a film's efficiency would be 25.4%."]}, "run_times": {"this_property": ["HSE06 single point with band energies (12 atoms, 72 k-points, bands at 8 k-points): 53 s on 16 vCPUs (Intel Xeon).", "r²SCAN single point with independent-particle optics (12 atoms, 120 k-points, 60-point k-mesh for the optics, 195 bands, k·p interpolation between the k-points): 4.1 min on 4 vCPUs (Intel Xeon).", "r²SCAN single point with independent-particle optics (12 atoms, 120 k-points, 1 k-point for the optics, 72 empty bands): 2.3 min on 4 vCPUs (Intel Xeon).", "Together these used 40 vCPU-minutes."]}}